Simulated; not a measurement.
{"formula": "SrZr4(PO4)6", "space_group": "R-3", "property": "surface energy and band edges", "of": {"face": "(1 0 -1 4)", "termination": "O, with ZrO at 0.19 Å beneath it as cut"}, "method": {"name": "r²SCAN on a slab, with HSE06 for the band edges that are marked so", "program": "dft", "known_error": "In our tests on ten faces, ionisation energies were on average 0.4 eV off in HSE06 and 0.8 in r²SCAN, and up to 1.1 and 1.7 too low (MgO), and seven faces' affinities 0.3 and 0.4 eV off on average, and up to 0.9 and 1.2; the surface energy is untested."}, "notes": ["The band edges are the crystal's own, and leave out the face's states in the gap.", "The cut breaks 7.2 Zr–O (2.05 to 2.14 Å) and 1.8 Sr–O (2.60 Å) bonds per nm², besides 1.8 Sr–O (3.49 Å) contacts, for the two new faces together.", "The slab is bare and stoichiometric. A learned potential (PET-OMat) chose its cut and starting positions, from which r²SCAN relaxed it, with its middle held. A reconstruction may have been missed.", "The remaining notes are on the crystal's structure and ground state.", "The gap in r²SCAN is typically 20 to 30% too narrow, by our tests."], "values": {"surface_energy_J_per_m2": 1.1, "ionisation_energy_eV": 7.56, "electron_affinity_eV": 2.34, "ionisation_energy_hse06_eV": 8.38, "electron_affinity_hse06_eV": 1.96, "gap_at_face_eV": 3.57, "filled_surface_states_above_valence_top_eV": 0.9, "empty_surface_states_below_conduction_bottom_eV": 0.74, "tensile_surface_stress_averaged_over_directions_N_per_m": 0.3, "outer_atoms_move_out_from_slab_middle_A": {"O": -0.03}}, "structure": {"cell": {"a": 8.738, "c": 23.458}, "sites": [["Sr", "3a", 0, 0, 0], ["Zr", "6c", 0, 0, 0.1496], ["Zr", "6c", 0, 0, 0.3559], ["P", "18f", 0.0083, 0.2907, 0.7476], ["O", "18f", 0.0025, 0.1822, 0.0881], ["O", "18f", 0.0035, 0.8086, 0.1972], ["O", "18f", 0.0568, 0.2201, 0.4029], ["O", "18f", 0.0652, 0.2187, 0.6975]], "relaxed_in": "r²SCAN", "starting_structure": "a calculated one from the Materials Project", "slab": {"atoms": 175, "thickness_A": 23.2, "surface_cell": {"a": 8.74, "b": 12.77, "gamma": 90.0}}}, "ground_state": {"method": "r²SCAN", "program": "dft", "energy_above_hull_meV_per_atom": 0, "magnetic_order": "none"}, "run_times": {"this_property": ["The learned potential PET-OMat, first guess at the structure, which DFT may not use (35 atoms): 10 s on 4 vCPUs (Intel Xeon).", "The learned potential PET-OMat, screening and relaxations of candidate slabs, 5 runs: from 3.5 min (at most 128 atoms, 1 face) to 17 min (at most 200 atoms, 5 faces) on 16 vCPUs, summing to 43 min.", "r²SCAN relaxation in a fixed cell, 6 runs (4 k-points, cell with vacuum): from 20 s (70 atoms, 9 steps) to 1.9 min (105 atoms, 14 steps) on 16 vCPUs (AMD EPYC), summing to 7.0 min.", "r²SCAN single point, 11 runs: from 13 s (70 atoms, 4 k-points, cell with vacuum) to 5.2 min (105 atoms, 42 k-points, cell with vacuum) on 16 vCPUs (AMD EPYC), summing to 14 min.", "r²SCAN single point, 3 runs (35 atoms, 36 k-points): 31 to 40 s each on 4 vCPUs (AMD EPYC), summing to 1.7 min.", "r²SCAN single point with band energies, 3 runs (cell with vacuum): from 68 s (105 atoms, 9 k-points, bands at 8 k-points) to 3.8 min (175 atoms, 6 k-points, bands at 17 k-points) on 16 vCPUs (AMD EPYC), summing to 7.1 min.", "r²SCAN single point with band energies (35 atoms, 16 k-points, bands at 1 k-point): 11 s on 4 vCPUs (AMD EPYC).", "HSE06 single point with band energies (35 atoms, 16 k-points, bands at 1 k-point): 29 s on 16 vCPUs (AMD EPYC).", "HSE06 single point, 2 runs (cell with vacuum): 60 s (70 atoms, 4 k-points) and 1.9 min (105 atoms, 2 k-points) on 16 vCPUs (AMD EPYC).", "Together these used 20 vCPU-hours.", "These runs were for 3 cuts of its faces together."]}}